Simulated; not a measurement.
{"material": "MgS/AlAs₀.₁₈₇₅P₀.₆₂₅Sb₀.₁₈₇₅ on Si₀.₁₂₅Ge₀.₈₇₅(110)", "family": "junctions between semiconductors of different families", "design": {"substrate": "Si0.125Ge0.875", "face": "110", "first": "MgS", "second": "AlAs0.1875P0.625Sb0.1875"}, "junction": "MgS/AlAs₀.₁₈₇₅P₀.₆₂₅Sb₀.₁₈₇₅ on Si₀.₁₂₅Ge₀.₈₇₅(110)", "substrate": "Si0.125Ge0.875", "face": "110", "method": "VASP. Each layer is strained to the substrate's lattice and relaxed in r²SCAN+rVV10. Its band edges are HSE06's, plus the shift that spin–orbit coupling gives the valence edge in r²SCAN. A superlattice of the two, relaxed in r²SCAN, lines them up. An alloy's conduction edge is the centre of its lowest unfolded valley. Its valence edge comes from the centre of its cell's three top levels, split again by the standard three-band formula, with its parents' calculated splitting under this strain and the cell's own strength of spin–orbit coupling.", "check_against_measurements": {"summary": "Against 14 measured junctions between families, the barrier for holes missed by 0.38 eV on average and by up to 0.75. Ten have germanium or its tin alloy as one side, six of them from one laboratory, and all ten steps came out too large in size. Only two join a III–V to a II–VI, and both came out about 0.2 eV too small. The other two, with silicon and copper chloride, came out 0.6 eV too small, and silicon-rich layers were left out of these rules after that was seen. Ten were measured on (001), where the offset depends on the interface's make-up, and all were calculated on (110). Barriers for electrons missed by 0.34 on average, their changes were no better than predicting none, and the gaps weren't scored.", "properties": {"barrier for holes": {"bar": "missed, with values 0.38 eV off on average against a bar of 0.34, though its error in a change is 0.17 where predicting no change has 0.49", "least_change_taken_as_resolved": "0.65 eV"}}, "failed": {"barrier for electrons": "an error in a change of 0.34 eV, against a bar of 0.17 and 0.33 for predicting no change"}}, "limits": "The atoms are at rest and the interfaces abrupt. Each layer is taken as coherent and uniform, whether or not it could be grown so. This method's gaps are mostly too small, by up to about 0.3 eV in cubic III–V compounds, 0.5 in cubic II–VI ones and 0.9 in ZnO, so it can close a narrow gap that is really open. Real interfaces between families mix and dope each other, which is left out. Against the centre of the top levels in cells of 256 atoms, in r²SCAN without spin–orbit coupling, an alloy's valence edge was mostly within 0.04 eV, but up to 0.12 too low in alloys of very unlike anions, whose highest, partly localised level lay up to 0.18 above it. The small cell also mixes the valleys, so the conduction edge can lie 0.3 eV above the cell's lowest level, and is then uncertain by about 0.1.", "definition": "A barrier is the step in energy that a carrier meets in passing from the first layer into the second, as the mean of the superlattice's two interfaces. For electrons it is the second layer's conduction edge less the first's, and for holes the first layer's valence edge less the second's.", "barriers_eV": {"HSE06": {"electrons": -0.433, "holes": -2.368}, "HSE06 with spin–orbit coupling": {"electrons": -0.433, "holes": -2.45}}, "alignment_as_calculated": "of type I, with both carriers in the second layer, though its smaller barrier is near enough to zero for the method's error to change the type", "first_layer": {"material": "MgS", "cell": "four atoms", "unstrained_a_by_Vegards_law_A": 5.647, "mean_strain_in_plane_percent": -0.43, "strain_along_growth_axis_percent": 0.29, "mean_tensile_stress_in_plane_GPa": -0.6, "mean_bond_lengths_A": {"Mg–S": 2.441}, "band_gap_eV": {"HSE06": 4.573, "HSE06 with spin–orbit coupling": 4.554}, "HSE06_valleys_above_conduction_edge_eV": {"Γ": [-0.0], "X": [0.26, 0.26, 0.25], "Δ": [0.46, 0.46, 0.46], "L": [1.72, 1.72, 1.69, 1.69]}, "r2SCAN_splitting_of_top_two_valence_bands_eV": 0.022, "structure_before_relaxing": {"cell_A": [[3.976, 0.0, 0.0], [0.0, 5.623, 0.0], [0.0, 0.0, 4.003]], "symbols": ["Mg", "S", "Mg", "S"], "positions_A": [[0.0, 0.0, 1.001], [0.0, 1.406, 3.002], [1.988, 2.812, 3.002], [1.988, 4.217, 1.001]]}, "structure_after_relaxing": {"cell_A": [[3.976, 0.0, 0.0], [0.0, 5.623, 0.0], [0.0, 0.0, 4.005]], "symbols": ["Mg", "S", "Mg", "S"], "positions_A": [[-0.0, 0.003, 1.001], [0.0, 1.402, 3.004], [1.988, 2.815, 3.004], [1.988, 4.214, 1.001]]}}, "second_layer": {"material": "AlAs0.1875P0.625Sb0.1875", "cell": "one special quasirandom structure of 32 atoms", "unstrained_a_by_Vegards_law_A": 5.633, "mean_strain_in_plane_percent": -0.18, "strain_along_growth_axis_percent": 0.02, "mean_tensile_stress_in_plane_GPa": -0.1, "mean_bond_lengths_A": {"Al–As": 2.461, "Al–P": 2.387, "Al–Sb": 2.595}, "band_gap_eV": {"HSE06": 1.772, "HSE06 with spin–orbit coupling": 1.67}, "HSE06_valleys_above_conduction_edge_eV": {"X": [0.0, 0.07, 0.01], "Δ": [0.16, 0.2, 0.14], "L": [1.08, 1.07, 1.04, 1.04], "Γ": [1.33]}, "splitting_of_top_two_valence_bands_from_its_parents_under_this_strain_eV": 0.016, "small_cells_own_highest_level_above_the_valence_edge_eV": 0.124, "structure_before_relaxing": {"cell_A": [[7.952, 0.0, 0.0], [0.0, 11.246, 0.0], [0.0, 0.0, 7.975]], "symbols": ["Al", "As", "Al", "As", "Al", "P", "Al", "P", "Al", "As", "Al", "Sb", "Al", "P", "Al", "P", "Al", "Sb", "Al", "P", "Al", "P", "Al", "P", "Al", "Sb", "Al", "P", "Al", "P", "Al", "P"], "positions_A": [[0.0, 0.0, 0.997], [0.0, 1.406, 2.991], [1.988, 2.812, 2.991], [1.988, 4.217, 0.997], [0.0, 0.0, 4.984], [0.0, 1.406, 6.978], [1.988, 2.812, 6.978], [1.988, 4.217, 4.984], [0.0, 5.623, 0.997], [0.0, 7.029, 2.991], [1.988, 8.434, 2.991], [1.988, 9.84, 0.997], [0.0, 5.623, 4.984], [0.0, 7.029, 6.978], [1.988, 8.434, 6.978], [1.988, 9.84, 4.984], [3.976, 0.0, 0.997], [3.976, 1.406, 2.991], [5.964, 2.812, 2.991], [5.964, 4.217, 0.997], [3.976, 0.0, 4.984], [3.976, 1.406, 6.978], [5.964, 2.812, 6.978], [5.964, 4.217, 4.984], [3.976, 5.623, 0.997], [3.976, 7.029, 2.991], [5.964, 8.434, 2.991], [5.964, 9.84, 0.997], [3.976, 5.623, 4.984], [3.976, 7.029, 6.978], [5.964, 8.434, 6.978], [5.964, 9.84, 4.984]]}, "structure_after_relaxing": {"cell_A": [[7.952, 0.0, 0.0], [0.0, 11.246, 0.0], [0.0, 0.0, 7.968]], "symbols": ["Al", "As", "Al", "As", "Al", "P", "Al", "P", "Al", "As", "Al", "Sb", "Al", "P", "Al", "P", "Al", "Sb", "Al", "P", "Al", "P", "Al", "P", "Al", "Sb", "Al", "P", "Al", "P", "Al", "P"], "positions_A": [[-0.127, 0.12, 0.93], [-0.036, 1.429, 3.024], [1.889, 2.93, 3.032], [1.956, 4.216, 0.934], [-0.018, -0.009, 5.059], [-0.029, 1.437, 6.94], [1.97, 2.74, 6.931], [1.954, 4.215, 5.045], [-0.041, 5.652, 0.923], [-0.046, 6.994, 3.017], [1.879, 8.472, 3.154], [1.966, 9.837, 0.953], [-0.025, 5.587, 5.052], [-0.029, 7.001, 6.941], [1.976, 8.27, 6.854], [1.951, 9.844, 5.072], [4.131, 0.014, 0.835], [3.998, 1.422, 3.012], [6.05, 2.997, 3.004], [5.999, 4.217, 0.93], [3.986, -0.113, 5.121], [4.008, 1.437, 6.926], [5.985, 2.804, 6.944], [5.997, 4.215, 5.04], [4.02, 5.553, 0.844], [4.002, 7.003, 3.008], [6.053, 8.598, 2.994], [6.014, 9.835, 0.926], [3.996, 5.487, 5.115], [4.012, 6.999, 6.934], [5.989, 8.399, 6.951], [5.997, 9.839, 5.041]]}}, "superlattice_before_relaxing": {"cell_A": [[7.952, 0.0, 0.0], [0.0, 11.246, 0.0], [0.0, 0.0, 31.955]], "symbols": ["Mg", "S", "Mg", "S", "Mg", "S", "Mg", "S", "Mg", "S", "Mg", "S", "Mg", "S", "Mg", "S", "Mg", "S", "Mg", "S", "Mg", "S", "Mg", "S", "Mg", "S", "Mg", "S", "Mg", "S", "Mg", "S", "Mg", "S", "Mg", "S", "Mg", "S", "Mg", "S", "Mg", "S", "Mg", "S", "Mg", "S", "Mg", "S", "Mg", "S", "Mg", "S", "Mg", "S", "Mg", "S", "Mg", "S", "Mg", "S", "Mg", "S", "Mg", "S", "Al", "As", "Al", "As", "Al", "P", "Al", "P", "Al", "As", "Al", "Sb", "Al", "P", "Al", "P", "Al", "Sb", "Al", "P", "Al", "P", "Al", "P", "Al", "Sb", "Al", "P", "Al", "P", "Al", "P", "Al", "As", "Al", "As", "Al", "P", "Al", "P", "Al", "As", "Al", "Sb", "Al", "P", "Al", "P", "Al", "Sb", "Al", "P", "Al", "P", "Al", "P", "Al", "Sb", "Al", "P", "Al", "P", "Al", "P"], "positions_A": [[0.0, 0.003, 1.001], [0.0, 1.402, 3.004], [1.988, 2.815, 3.004], [1.988, 4.214, 1.001], [0.0, 0.003, 5.006], [0.0, 1.402, 7.008], [1.988, 2.815, 7.008], [1.988, 4.214, 5.006], [0.0, 0.003, 9.011], [0.0, 1.402, 11.013], [1.988, 2.815, 11.013], [1.988, 4.214, 9.011], [0.0, 0.003, 13.015], [0.0, 1.402, 15.018], [1.988, 2.815, 15.018], [1.988, 4.214, 13.015], [0.0, 5.626, 1.001], [0.0, 7.025, 3.004], [1.988, 8.438, 3.004], [1.988, 9.837, 1.001], [0.0, 5.626, 5.006], [0.0, 7.025, 7.008], [1.988, 8.438, 7.008], [1.988, 9.837, 5.006], [0.0, 5.626, 9.011], [0.0, 7.025, 11.013], [1.988, 8.438, 11.013], [1.988, 9.837, 9.011], [0.0, 5.626, 13.015], [0.0, 7.025, 15.018], [1.988, 8.438, 15.018], [1.988, 9.837, 13.015], [3.976, 0.003, 1.001], [3.976, 1.402, 3.004], [5.964, 2.815, 3.004], [5.964, 4.214, 1.001], [3.976, 0.003, 5.006], [3.976, 1.402, 7.008], [5.964, 2.815, 7.008], [5.964, 4.214, 5.006], [3.976, 0.003, 9.011], [3.976, 1.402, 11.013], [5.964, 2.815, 11.013], [5.964, 4.214, 9.011], [3.976, 0.003, 13.015], [3.976, 1.402, 15.018], [5.964, 2.815, 15.018], [5.964, 4.214, 13.015], [3.976, 5.626, 1.001], [3.976, 7.025, 3.004], [5.964, 8.438, 3.004], [5.964, 9.837, 1.001], [3.976, 5.626, 5.006], [3.976, 7.025, 7.008], [5.964, 8.438, 7.008], [5.964, 9.837, 5.006], [3.976, 5.626, 9.011], [3.976, 7.025, 11.013], [5.964, 8.438, 11.013], [5.964, 9.837, 9.011], [3.976, 5.626, 13.015], [3.976, 7.025, 15.018], [5.964, 8.438, 15.018], [5.964, 9.837, 13.015], [7.825, 0.12, 16.949], [7.916, 1.429, 19.042], [1.889, 2.93, 19.051], [1.956, 4.216, 16.953], [7.935, 11.237, 21.078], [7.923, 1.437, 22.959], [1.97, 2.74, 22.95], [1.954, 4.215, 21.064], [7.911, 5.652, 16.942], [7.906, 6.994, 19.036], [1.879, 8.472, 19.173], [1.966, 9.837, 16.972], [7.927, 5.587, 21.07], [7.923, 7.001, 22.96], [1.976, 8.27, 22.872], [1.951, 9.844, 21.091], [4.131, 0.014, 16.854], [3.998, 1.422, 19.031], [6.05, 2.997, 19.023], [5.999, 4.217, 16.948], [3.986, 11.133, 21.14], [4.008, 1.437, 22.945], [5.985, 2.804, 22.963], [5.997, 4.215, 21.059], [4.02, 5.553, 16.863], [4.002, 7.003, 19.027], [6.053, 8.598, 19.013], [6.014, 9.835, 16.945], [3.996, 5.487, 21.134], [4.012, 6.999, 22.953], [5.989, 8.399, 22.97], [5.997, 9.839, 21.059], [7.825, 0.12, 24.917], [7.916, 1.429, 27.01], [1.889, 2.93, 27.019], [1.956, 4.216, 24.921], [7.935, 11.237, 29.046], [7.923, 1.437, 30.927], [1.97, 2.74, 30.918], [1.954, 4.215, 29.032], [7.911, 5.652, 24.91], [7.906, 6.994, 27.004], [1.879, 8.472, 27.141], [1.966, 9.837, 24.94], [7.927, 5.587, 29.038], [7.923, 7.001, 30.928], [1.976, 8.27, 30.84], [1.951, 9.844, 29.059], [4.131, 0.014, 24.822], [3.998, 1.422, 26.999], [6.05, 2.997, 26.991], [5.999, 4.217, 24.916], [3.986, 11.133, 29.108], [4.008, 1.437, 30.913], [5.985, 2.804, 30.931], [5.997, 4.215, 29.027], [4.02, 5.553, 24.831], [4.002, 7.003, 26.995], [6.053, 8.598, 26.981], [6.014, 9.835, 24.913], [3.996, 5.487, 29.102], [4.012, 6.999, 30.921], [5.989, 8.399, 30.938], [5.997, 9.839, 29.027]]}, "superlattice_after_relaxing": {"cell_A": [[7.952, 0.0, 0.0], [0.0, 11.246, 0.0], [0.0, 0.0, 31.955]], "symbols": ["Mg", "S", "Mg", "S", "Mg", "S", "Mg", "S", "Mg", "S", "Mg", "S", "Mg", "S", "Mg", "S", "Mg", "S", "Mg", "S", "Mg", "S", "Mg", "S", "Mg", "S", "Mg", "S", "Mg", "S", "Mg", "S", "Mg", "S", "Mg", "S", "Mg", "S", "Mg", "S", "Mg", "S", "Mg", "S", "Mg", "S", "Mg", "S", "Mg", "S", "Mg", "S", "Mg", "S", "Mg", "S", "Mg", "S", "Mg", "S", "Mg", "S", "Mg", "S", "Al", "As", "Al", "As", "Al", "P", "Al", "P", "Al", "As", "Al", "Sb", "Al", "P", "Al", "P", "Al", "Sb", "Al", "P", "Al", "P", "Al", "P", "Al", "Sb", "Al", "P", "Al", "P", "Al", "P", "Al", "As", "Al", "As", "Al", "P", "Al", "P", "Al", "As", "Al", "Sb", "Al", "P", "Al", "P", "Al", "Sb", "Al", "P", "Al", "P", "Al", "P", "Al", "Sb", "Al", "P", "Al", "P", "Al", "P"], "positions_A": [[0.0, -0.074, 0.919], [-0.002, 1.244, 2.981], [1.987, 2.652, 2.937], [1.991, 4.084, 0.917], [-0.002, -0.156, 4.976], [-0.002, 1.239, 6.979], [1.986, 2.654, 6.956], [1.986, 4.049, 4.946], [-0.002, -0.157, 8.984], [0.004, 1.221, 11.003], [1.985, 2.645, 10.966], [1.986, 4.047, 8.965], [-0.008, -0.166, 13.026], [-0.05, 1.336, 15.001], [1.987, 2.71, 15.033], [1.991, 4.043, 12.966], [-0.003, 5.547, 0.916], [-0.004, 6.861, 2.982], [1.986, 8.264, 2.955], [1.991, 9.707, 0.957], [-0.002, 5.463, 4.976], [-0.002, 6.859, 6.978], [1.986, 8.272, 6.944], [1.985, 9.675, 4.948], [-0.002, 5.463, 8.983], [0.003, 6.857, 10.994], [1.986, 8.278, 10.921], [1.987, 9.678, 8.934], [-0.01, 5.434, 12.984], [-0.056, 6.854, 15.001], [1.987, 8.19, 14.85], [1.99, 9.675, 12.909], [3.973, -0.059, 0.939], [3.976, 1.248, 3.001], [5.964, 2.652, 2.938], [5.958, 4.081, 0.92], [3.977, -0.161, 4.982], [3.977, 1.242, 6.977], [5.965, 2.655, 6.955], [5.965, 4.047, 4.946], [3.978, -0.161, 8.972], [3.974, 1.231, 10.977], [5.968, 2.631, 10.958], [5.966, 4.044, 8.964], [3.986, -0.164, 12.981], [4.033, 1.315, 14.958], [5.971, 2.834, 15.061], [5.964, 4.042, 12.939], [3.976, 5.563, 0.937], [3.978, 6.866, 3.002], [5.964, 8.276, 2.933], [5.959, 9.709, 0.911], [3.977, 5.458, 4.983], [3.977, 6.862, 6.977], [5.965, 8.279, 6.959], [5.965, 9.67, 4.946], [3.978, 5.46, 8.974], [3.975, 6.866, 10.972], [5.968, 8.276, 10.984], [5.966, 9.668, 8.973], [3.988, 5.437, 12.947], [4.036, 6.836, 14.966], [5.972, 8.392, 15.092], [5.964, 9.665, 12.996], [7.848, 0.209, 17.034], [7.928, 1.593, 19.076], [1.891, 3.104, 19.115], [1.948, 4.339, 17.014], [7.939, 11.399, 21.112], [7.925, 1.6, 22.993], [1.971, 2.905, 22.999], [1.957, 4.383, 21.121], [7.918, 5.74, 17.048], [7.913, 7.172, 19.073], [1.881, 8.655, 19.199], [1.955, 9.91, 16.93], [7.929, 5.752, 21.105], [7.923, 7.167, 22.994], [1.976, 8.44, 22.923], [1.954, 10.008, 21.133], [4.117, 0.069, 16.918], [3.99, 1.582, 19.032], [6.051, 3.148, 19.096], [6.009, 4.363, 17.058], [3.985, 11.3, 21.16], [4.006, 1.598, 22.974], [5.984, 2.965, 23.019], [5.995, 4.377, 21.119], [4.017, 5.615, 16.953], [4.001, 7.181, 19.037], [6.056, 8.772, 19.084], [6.029, 9.989, 17.044], [3.998, 5.658, 21.156], [4.011, 7.165, 22.982], [5.988, 8.563, 23.021], [5.996, 10.007, 21.121], [7.827, 0.281, 24.948], [7.909, 1.601, 27.031], [1.889, 3.091, 27.064], [1.957, 4.379, 24.968], [7.94, 11.412, 29.059], [7.952, 1.538, 30.962], [1.977, 2.839, 30.891], [1.951, 4.383, 29.078], [7.912, 5.814, 24.941], [7.902, 7.152, 27.032], [1.881, 8.617, 27.221], [1.967, 9.993, 25.012], [7.937, 5.772, 29.08], [7.953, 7.17, 30.965], [1.977, 8.471, 30.936], [1.948, 10.014, 29.136], [4.128, 0.176, 24.854], [4.002, 1.587, 27.032], [6.046, 3.176, 27.05], [5.997, 4.383, 24.967], [3.981, 11.297, 29.141], [3.971, 1.539, 30.974], [5.97, 2.825, 30.899], [5.996, 4.382, 29.107], [4.019, 5.718, 24.861], [4.007, 7.154, 27.035], [6.05, 8.76, 27.02], [6.012, 10.0, 24.958], [3.984, 5.664, 29.164], [3.972, 7.173, 30.978], [5.972, 8.459, 30.884], [5.998, 10.004, 29.063]]}, "run_times": ["r²SCAN+rVV10 relaxation of a strained layer in VASP, 2 runs (4 to 32 atoms): 112 to 1,367 s each on 16 vCPUs (AMD EPYC).", "r²SCAN and HSE06 levels of a strained layer in VASP, 2 runs (4 to 32 atoms): 55 to 625 s each on 16 vCPUs (AMD EPYC).", "r²SCAN levels of a strained layer, without and with spin–orbit coupling, in VASP, 2 runs (4 to 32 atoms): 49 to 359 s each on 16 vCPUs (AMD EPYC).", "r²SCAN relaxation of the superlattice in VASP (128 atoms): 3,066 s on 60 vCPUs (AMD EPYC)."]}